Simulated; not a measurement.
{"formula": "LiNiO2", "space_group": "C2/m", "property": "orbital make-up of the electronic states", "method": {"name": "r²SCAN+U (U = 2.4 eV on Ni), with Löwdin's projections of the states", "program": "our DFT code", "known_error": "In our tests on eleven compounds of Cr to Ni, VASP's U, which acts on other orbitals than our DFT code's, gave the d states 1 to 9 points more of the valence edge, in one made the lowest empty state another band's, and moved the d states' centre up by up to 0.4 eV and the anion's p down by up to 0.6 in the five where those were compared, while another choice of orbitals often changes a share by 10 to 60% of itself."}, "notes": ["Our DFT code projects the states on free atoms' orbitals, made orthogonal by Löwdin's method, and our own script averages over energy, so counts and shares are approximate.", "A shell's centre is the mean energy of the middle 80% of its filled states, over all its element's atoms, and its marks are the means around their 10% and 90% points. Its count includes its share of the bonds, so a formally empty shell has one too.", "What a shell has below the lowest energy that is counted, as in the 2s bands of N, O and F, is left out, so its count can be short.", "Energies are from the valence-band top, and states are counted down to −12 eV. A shell may have gaps between its marks, so its centre is a mean and needn't be a level. Weight in a distant band can pull a mark far out, and the centre too.", "The U lowers the filled states of the shell that it acts on and raises the empty ones, so these figures depend on its size.", "The shares of the highest filled and the lowest empty state are means over any states that are degenerate with them. Those within 0.3 eV can differ, since a flatter band nearby can outweigh that state.", "The rest of the states lies in shells that aren't named, such as most elements' outer s, or in no orbital, as between the atoms. Most metals' empty p shells aren't projected on, so their neighbours' counts and shares take in part of that weight.", "The remaining notes are on the crystal's structure and ground state.", "In our tests on oxides, the gap in r²SCAN with a U missed measured ones by 0.5 eV on average, and was about as often too wide as too narrow.", "r²SCAN+U can choose the wrong magnetic order, or give one to a crystal that really has none.", "With a U, an order of the d orbitals can distort a crystal far more than it really does."], "caution": "The crystal's structure or ground state is in some doubt; see the notes after the results.", "values": {"filled_shells": {"Ni 3d": {"electrons_per_atom": 8.1, "centre_eV": -3.77, "lower_mark_eV": -6.1, "upper_mark_eV": -1.6}, "O 2p": {"electrons_per_atom": 5.1, "centre_eV": -3.51, "lower_mark_eV": -6.1, "upper_mark_eV": -1.2}}, "shares_within_0.3_eV_of_the_valence_band_top_percent": {"O 2p": 70, "Ni 3d": 29, "the rest": 2}, "shares_within_0.3_eV_of_the_conduction_band_bottom_percent": {"O 2p": 51, "Ni 3d": 44, "the rest": 6}, "shares_of_the_highest_filled_state_percent": {"O 2p": 72, "Ni 3d": 27, "the rest": 1}, "shares_of_the_lowest_empty_state_percent": {"O 2p": 47, "Ni 3d": 46, "the rest": 7}}, "structure": {"cell": {"a": 5.126, "b": 2.774, "c": 5.091, "beta": 112.36}, "sites": [["Li", "2a", 0, 0, 0], ["Ni", "2d", 0, 0.5, 0.5], ["O", "4i", 0.2259, 0, 0.7264]], "relaxed_in": "r²SCAN+U (U = 2.4 eV on Ni)", "starting_structure": "a calculated one from the Materials Project"}, "ground_state": {"method": "r²SCAN+U", "program": "our DFT code", "energy_above_hull_meV_per_atom": 6, "magnetic_order": "antiferromagnetic"}, "notes_on_the_results": {"notes": ["The remaining notes are on the crystal's structure and ground state.", "The crystal's relaxation began in space group R-3m with 4 atoms in the primitive cell, and didn't keep that symmetry.", "The electrons with a U may settle in several states, and this is the lowest that a search found in this cell."]}, "run_times": {"this_property": ["Our DFT code, r²SCAN+U single point with density of states (8 atoms, 396 k-points, 2,880-point k-mesh for the density of states, spin-polarised): 29 s on 16 vCPUs (AMD EPYC)."]}}